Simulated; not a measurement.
{"material": "amorphous In₃₃Sn₂₈Al₂₄Mg₁₅ oxide", "family": "amorphous oxide semiconductors", "design": {"base": "In", "second": "Sn", "second_percent": 28, "third": "Al", "third_percent": 24, "fourth": "Mg", "fourth_percent": 15}, "nominal_atomic_percent": {"Al": 9.36, "In": 12.87, "Mg": 5.85, "O": 61.01, "Sn": 10.92}, "method": "One cell of this glass, which learned potentials quenched from the melt and DFT then relaxed. One cell's values scatter about the glass's. Springs kept the hot anions from pairing. So fast a quench leaves more disorder than a real glass has, and the composition may really crystallise or unmix. VASP then calculated the cells in r²SCAN+rVV10 at one k-point, without spin. A cell counts as relaxed if no force is over 0.15 eV/Å. A learned potential proposes how the ions follow a strain or a field, and directions in which it slides are pinned. That can leave one cell's modulus a fifth too high. The moduli are Voigt's averages, an upper bound. Neighbours are counted within 1.32 times the cation's usual distance to its three nearest anions, and their means are over the cations. The mean bond length averages each kind of bond's median. The formation energy is from the elements' crystals and molecules, whose runs had their own cutoff and k-meshes, with no correction. The electrons' responses are plain r²SCAN's. The spectrum is of independent electrons on a finer mesh, with the empty bands raised by HSE06's shift. Tauc's line is fitted where α is 30,000 to 200,000 per cm, and no gap is given where it ends well below the cells' lowest transitions. The index is at 633 nm, from ε∞ in a finite field, with that spectrum's dispersion.", "check_against_measurements": {"summary": "Against measurements on dense films and bulk glasses of oxides and oxynitrides, this method's mean error, and its root-mean-square error in a change, were: density 1% low and 5% (45 cases); Young's modulus 18% low and 21% (29 cases); index 1% high and 3% (34 cases); dielectric constant κ 3% low and 37% (76 cases); Tauc gap 13% low and 23% (31 cases, and 1 with no value). Over amorphous materials of all sorts, they were 1% high and 2% for 50 bond lengths, and 1% high and 13% for 53 coordination numbers. No formation energy or thermal conductivity was compared.", "properties": {"density": {"bar": "met", "least_change_taken_as_resolved": "12%"}, "Young's modulus": {"bar": "missed, with an error in a change of 21% (23% among films), against a bar of 11% and 64% for predicting no change", "least_change_taken_as_resolved": "26%"}, "refractive index": {"bar": "missed, with an error in a change of 4.1% among films, against a bar of 3.5% and 19% for predicting no change", "least_change_taken_as_resolved": "7%"}, "dielectric constant κ": {"bar": "missed, with an error in a change of 37% (45% among films), against a bar of 15% and 90% for predicting no change", "least_change_taken_as_resolved": "57%"}, "mean bond length": {"bar": "missed, with an error in a change of 2.7% among films, against a bar of 2% and 22% for predicting no change", "least_change_taken_as_resolved": "4%"}, "mean coordination number": {"bar": "missed, with an error in a change of 13% (15% among films), against a bar of 10% and 69% for predicting no change", "least_change_taken_as_resolved": "17%"}}}, "atoms_in_the_cell": {"Al": 9, "In": 13, "Mg": 6, "O": 59, "Sn": 10}, "density_g_per_cm3": 5.517, "youngs_modulus_gpa": 111.319, "mean_coordination": 5.132, "mean_bond_length_angstrom": 2.027, "formation_energy_ev_per_atom": -2.254, "bulk_modulus_gpa": 110.09, "shear_modulus_gpa": 41.803, "failures": [], "structure_from_the_learned_potential": {"cubic_cell_side_angstrom": 10.66, "positions_angstrom": {"Al": [[8.387, 1.607, 7.831], [5.445, 4.674, 0.523], [4.591, 7.786, 9.143], [2.473, 0.54, 5.818], [9.157, 7.211, 5.188], [8.645, 4.504, 0.494], [1.87, 8.41, 10.177], [6.348, 4.237, 8.161], [2.048, 3.331, 5.103]], "In": [[9.785, 4.657, 3.564], [7.436, 2.493, 3.118], [1.316, 10.579, 2.351], [3.453, 0.465, 0.049], [7.613, 10.033, 5.621], [0.508, 2.532, 0.658], [6.947, 6.203, 2.926], [1.5, 8.167, 4.186], [4.109, 7.849, 1.66], [4.561, 4.849, 4.916], [5.265, 2.023, 5.728], [6.733, 1.844, 10.52], [0.258, 8.817, 7.467]], "Mg": [[2.001, 5.453, 2.26], [8.942, 10.469, 2.453], [3.473, 3.414, 9.706], [6.976, 8.933, 0.031], [7.535, 7.616, 7.987], [1.106, 0.945, 8.385]], "O": [[0.01, 7.985, 5.588], [7.204, 10.629, 9.589], [5.574, 3.867, 6.592], [1.955, 1.84, 2.022], [4.583, 9.254, 4.094], [2.508, 9.485, 0.964], [0.875, 9.825, 9.571], [7.408, 2.87, 8.753], [2.819, 4.579, 6.112], [0.309, 6.17, 2.898], [4.173, 9.574, 9.243], [1.37, 4.478, 0.676], [2.491, 4.916, 8.905], [9.206, 1.35, 3.777], [9.755, 1.233, 8.986], [9.138, 2.904, 6.769], [5.4, 6.063, 1.601], [9.649, 4.545, 9.647], [4.045, 0.711, 6.783], [7.758, 4.41, 3.623], [1.634, 10.255, 7.056], [2.792, 7.418, 5.688], [5.687, 9.07, 1.415], [3.404, 7.357, 10.398], [5.879, 9.192, 6.854], [3.224, 1.969, 4.708], [9.539, 3.493, 1.633], [6.28, 7.716, 9.446], [6.833, 0.994, 7.049], [4.405, 6.963, 7.552], [7.255, 0.962, 1.716], [2.069, 1.894, 9.839], [1.708, 7.613, 8.509], [10.65, 9.017, 2.785], [8.014, 8.029, 6.158], [2.81, 4.236, 3.581], [1.34, 1.994, 6.355], [8.448, 6.142, 1.088], [0.402, 3.331, 4.461], [8.653, 7.155, 3.497], [8.754, 9.028, 0.863], [4.467, 0.861, 1.966], [7.544, 5.549, 7.904], [4.144, 3.562, 0.96], [9.364, 5.504, 5.546], [9.288, 0.332, 6.53], [1.816, 10.313, 4.366], [2.724, 7.14, 2.868], [6.428, 1.004, 4.404], [4.862, 1.567, 9.553], [9.172, 8.722, 8.641], [5.213, 4.562, 9.446], [7.005, 3.804, 0.736], [10.283, 0.593, 1.049], [5.596, 6.566, 4.639], [0.337, 5.71, 7.735], [5.354, 3.293, 3.702], [0.571, 7.273, 0.222], [7.597, 9.545, 3.589]], "Sn": [[9.594, 10.164, 10.027], [3.707, 2.609, 2.688], [5.864, 10.341, 2.936], [2.505, 6.158, 7.321], [10.19, 1.758, 5.425], [9.821, 7.46, 1.785], [0.797, 5.563, 9.764], [5.418, 0.056, 8.176], [4.712, 8.057, 5.688], [9.289, 4.784, 7.41]]}}, "structure_relaxed_by_dft": {"cubic_cell_side_angstrom": 10.649, "positions_angstrom": {"Al": [[8.388, 1.604, 7.815], [5.438, 4.668, 0.524], [4.592, 7.765, 9.136], [2.481, 0.542, 5.818], [9.145, 7.192, 5.186], [8.639, 4.498, 0.49], [1.868, 8.411, 10.165], [6.343, 4.241, 8.15], [2.048, 3.324, 5.102]], "In": [[9.783, 4.636, 3.564], [7.423, 2.497, 3.106], [1.299, 10.578, 2.339], [3.453, 0.463, 0.05], [7.603, 10.015, 5.613], [0.51, 2.54, 0.645], [6.935, 6.212, 2.929], [1.497, 8.166, 4.173], [4.098, 7.844, 1.654], [4.547, 4.854, 4.902], [5.266, 2.03, 5.72], [6.726, 1.847, 10.505], [0.24, 8.818, 7.443]], "Mg": [[1.998, 5.446, 2.265], [8.919, 10.45, 2.451], [3.479, 3.406, 9.681], [6.971, 8.923, 0.031], [7.552, 7.593, 7.997], [1.115, 0.944, 8.374]], "O": [[0.009, 7.972, 5.571], [7.182, 10.615, 9.573], [5.567, 3.876, 6.586], [1.942, 1.85, 2.025], [4.558, 9.252, 4.098], [2.506, 9.472, 0.967], [0.886, 9.832, 9.573], [7.406, 2.872, 8.734], [2.807, 4.578, 6.107], [0.309, 6.162, 2.897], [4.179, 9.555, 9.237], [1.371, 4.486, 0.674], [2.483, 4.903, 8.886], [9.182, 1.33, 3.78], [9.741, 1.234, 8.981], [9.159, 2.882, 6.751], [5.393, 6.059, 1.598], [9.652, 4.528, 9.634], [4.043, 0.724, 6.79], [7.75, 4.413, 3.615], [1.647, 10.233, 7.051], [2.782, 7.408, 5.675], [5.671, 9.07, 1.405], [3.393, 7.342, 10.38], [5.866, 9.194, 6.836], [3.227, 1.966, 4.708], [9.533, 3.487, 1.629], [6.281, 7.697, 9.439], [6.837, 0.997, 7.035], [4.392, 6.953, 7.545], [7.239, 0.962, 1.707], [2.069, 1.896, 9.83], [1.698, 7.617, 8.499], [10.636, 9.011, 2.781], [8.019, 8.021, 6.171], [2.8, 4.229, 3.58], [1.353, 1.989, 6.362], [8.442, 6.135, 1.082], [0.404, 3.304, 4.459], [8.646, 7.15, 3.497], [8.742, 9.022, 0.869], [4.453, 0.858, 1.967], [7.55, 5.541, 7.902], [4.145, 3.548, 0.953], [9.359, 5.486, 5.545], [9.29, 0.309, 6.533], [1.776, 10.333, 4.369], [2.73, 7.126, 2.875], [6.412, 1.005, 4.394], [4.854, 1.574, 9.538], [9.17, 8.702, 8.654], [5.21, 4.561, 9.437], [7.0, 3.8, 0.735], [10.261, 0.606, 1.053], [5.597, 6.568, 4.639], [0.332, 5.718, 7.721], [5.352, 3.301, 3.688], [0.565, 7.28, 0.221], [7.567, 9.517, 3.583]], "Sn": [[9.594, 10.155, 10.029], [3.7, 2.607, 2.685], [5.845, 10.33, 2.935], [2.486, 6.158, 7.308], [10.207, 1.711, 5.409], [9.811, 7.452, 1.784], [0.803, 5.573, 9.754], [5.42, 0.058, 8.169], [4.702, 8.048, 5.687], [9.288, 4.759, 7.402]]}}, "run_times": ["melt and quench on the learned potential PET-MAD-S 1.6 (with VASP's single points, to correct its pressure), 6 runs (97 to 100 atoms): 2,733 to 4,899 s each on 16 vCPUs (AMD EPYC).", "r²SCAN+rVV10 relaxation in VASP, 6 runs (97 to 100 atoms): 443 to 1,827 s each on 16 vCPUs (AMD EPYC).", "r²SCAN response to a field in VASP, 4 runs (100 atoms): 862 to 2,056 s each on 16 vCPUs (AMD EPYC, Intel Xeon).", "r²SCAN+rVV10 force constants in VASP, 4 runs (100 atoms): 794 to 1,162 s each on 16 vCPUs (AMD EPYC).", "r²SCAN+rVV10 elastic constants in VASP, 6 runs (97 to 100 atoms): 1,024 to 2,089 s each on 16 vCPUs (AMD EPYC, Intel Xeon).", "HSE06 levels in VASP, 4 runs (100 atoms): 214 to 396 s each on 16 vCPUs (AMD EPYC).", "r²SCAN optical spectrum in VASP, 4 runs (100 atoms): 1,398 to 2,191 s each on 16 vCPUs (AMD EPYC)."]}